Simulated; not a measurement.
{"formula": "SO3", "space_group": "P2_1/c", "property": "band gap under pressure", "method": {"name": "r²SCAN+rVV10, from cells of slightly less and more volume with the shape and atoms relaxed, at 0 K", "program": "dft", "known_error": "In our tests of r²SCAN on nine mostly stiff crystals without moments, the gap's dE/d ln V was on average 1.0 eV from the measured one and its dE/dP 7 meV per GPa, though a soft crystal's error per GPa can be many times that."}, "notes": ["Its molecules, chains or layers are only weakly bound to one another, so the modulus, and any slope per GPa, is rough.", "The remaining notes are on the crystal's structure and ground state.", "The gap in r²SCAN+rVV10 is typically 20 to 30% too narrow, by our tests."], "caution": "Some of these results are doubtful; see the notes after them.", "values": {"gap_slope_with_pressure_meV_per_GPa": -11.2, "gap_slope_with_log_volume_eV": 0.17, "least_direct_gap_slope_with_log_volume_eV": -0.24, "hydrostatic_bulk_modulus_GPa": 15.6}, "structure": {"cell": {"a": 6.062, "b": 4.03, "c": 8.85, "beta": 109.95}, "sites": [["S", "4e", 0.1807, 0.024, 0.295], ["O", "4e", 0.0029, 0.2268, 0.6645], ["O", "4e", 0.2868, 0.1961, 0.4403], ["O", "4e", 0.2977, 0.6472, 0.7059]], "relaxed_in": "r²SCAN+rVV10", "starting_structure": "a measured one from the Crystallography Open Database"}, "ground_state": {"method": "r²SCAN+rVV10", "program": "dft", "energy_above_hull_meV_per_atom": 0, "band_gap_eV": 6.12, "magnetic_order": "none"}, "notes_on_the_results": {"notes": ["With 2% less and more volume (steps of 0.02 in ln V), and the shape and atoms relaxed, the pressure changes by +0.34 and −0.28 GPa, which is a bulk modulus of 15.6 GPa. Each 1% of volume changes a by 0.35%, b by 0.15% and c by 0.50%, and the angles too.", "The r²SCAN+rVV10 gap changes by −3 meV when squeezed and by +4 meV when stretched, so dE/d ln V is 0.17 eV and dE/dP is −11.2 meV per GPa.", "The least direct gap changes by +6 meV when squeezed and by −4 meV when stretched, so its dE/d ln V is −0.24 eV and its dE/dP is 15.3 meV per GPa.", "A slope of under 1 eV in the volume is within the method's error, so even its sign is unsure.", "The remaining notes are on the crystal's structure and ground state.", "Its volume ends 8% smaller than in the measured structure from which it began. The calculation leaves out thermal and zero-point expansion."]}, "run_times": {"this_property": ["r²SCAN+rVV10 relaxation in a fixed cell, 9 runs (16 atoms, 200 k-points): from 18 s to 48 s (both of those: 4 steps) on 16 vCPUs, summing to 4.6 min.", "r²SCAN+rVV10 single point with band energies, 3 runs (16 atoms, 50 k-points, bands at 56 k-points): 5 to 9 s each on 16 vCPUs (AMD EPYC), summing to 19 s.", "Together these used 79 vCPU-minutes."]}}